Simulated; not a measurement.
{"material": "amorphous Si₄₁H₃₈N₂₁ at 2.170 g/cm³", "family": "covalent amorphous films", "design": {"base": "Si", "second": "N", "second_percent": 21, "third": "H", "third_percent": 38, "fourth": null, "fourth_percent": 0, "packing": 93}, "nominal_atomic_percent": {"H": 38.0, "N": 21.0, "Si": 41.0}, "method": "One cell of this glass, which learned potentials quenched from the melt and DFT then relaxed. One cell's values scatter about the glass's. Springs hindered gas molecules from forming while it was hot, and where there is Si they also hinder any O from bonding to C or H. The density is an input. So fast a quench leaves far more dangling bonds than a real film has, and the composition may really crystallise or unmix. VASP then calculated the cells in r²SCAN+rVV10 at one k-point, without spin. A learned potential proposes how the ions follow a strain or a field, and directions in which it slides are pinned. That can leave one cell's modulus a fifth too high. The moduli are Voigt's averages, an upper bound. Neighbours are counted within 0.4 Å of the sum of their covalent radii but not across four-membered rings, and their means are over the atoms other than hydrogen. The mean bond length averages each kind of bond's median, and leaves out bonds to hydrogen. The formation energy is from the elements' crystals and molecules, with no correction. The electrons' responses are plain r²SCAN's. The spectrum is of independent electrons on a finer mesh, with the empty bands raised by HSE06's shift. The index is at 633 nm, from ε∞ in a finite field, with that spectrum's dispersion.", "check_against_measurements": {"summary": "Against measurements on deposited films, at their measured densities, this method's mean error, and its root-mean-square error in a change, were: Young's modulus 15% high and 31% (9 cases, and 4 with no value); index 31% high and 76% (10 cases, and 7 with no value); dielectric constant κ 4% low and 23% (13 cases, and 1 with no value). Over amorphous materials of all sorts, they were 1% high and 2% for 50 bond lengths, and 1% high and 13% for 53 coordination numbers. The index did no better than predicting no change. No formation energy or thermal conductivity was compared.", "properties": {"Young's modulus": {"bar": "missed, with an error in a change of 31%, against a bar of 22% and 143% for predicting no change", "least_change_taken_as_resolved": "37%"}, "dielectric constant κ": {"bar": "missed, with an error in a change of 23%, against a bar of 15% and 40% for predicting no change", "least_change_taken_as_resolved": "27%"}, "mean bond length": {"bar": "missed, with an error in a change of 2.7% among films, against a bar of 2% and 22% for predicting no change", "least_change_taken_as_resolved": "4%"}, "mean coordination number": {"bar": "missed, with an error in a change of 13% (15% among films), against a bar of 10% and 69% for predicting no change", "least_change_taken_as_resolved": "17%"}}, "failed": {"refractive index": "an error in a change of 76%, against a bar of 3.5% and 18% for predicting no change"}}, "atoms_in_the_cell": {"H": 52, "N": 28, "Si": 56}, "density_g_per_cm3": 2.17, "youngs_modulus_gpa": 95.533, "mean_coordination": 3.655, "mean_bond_length_angstrom": 1.959, "formation_energy_ev_per_atom": -0.294, "pressure_gpa": 2.463, "bulk_modulus_gpa": 66.436, "shear_modulus_gpa": 37.9, "hse06_gap_between_levels_at_gamma_ev": 0.602, "failures": ["It gave no response to a field. Its ε∞ was very uneven or far too large, as a level in the gap can make it, and is left out."], "structure_from_the_learned_potential": {"cubic_cell_side_angstrom": 11.557, "positions_angstrom": {"H": [[4.946, 1.987, 8.903], [5.056, 6.773, 8.162], [8.473, 6.768, 9.641], [6.525, 2.9, 7.797], [4.246, 4.58, 7.657], [6.643, 0.637, 9.267], [3.209, 10.496, 5.027], [3.363, 6.281, 9.399], [8.846, 5.079, 10.972], [2.462, 3.272, 2.492], [0.909, 9.752, 9.785], [10.925, 0.165, 9.628], [6.579, 5.055, 7.77], [10.748, 5.949, 0.517], [10.879, 1.961, 7.265], [3.599, 10.447, 9.114], [3.934, 8.221, 5.524], [3.749, 11.301, 10.902], [3.594, 8.838, 3.147], [10.709, 5.914, 9.8], [2.54, 10.596, 7.107], [3.943, 3.896, 4.243], [0.052, 1.083, 3.943], [2.888, 9.538, 1.019], [9.331, 4.453, 1.787], [1.345, 1.876, 6.28], [2.98, 6.394, 5.994], [10.825, 10.623, 6.921], [9.364, 7.848, 1.178], [1.268, 0.293, 8.82], [7.573, 8.952, 4.842], [7.197, 7.723, 8.422], [4.486, 1.47, 4.754], [3.898, 8.571, 9.646], [0.039, 7.86, 3.395], [3.226, 8.318, 7.535], [9.981, 0.326, 5.386], [0.978, 2.437, 8.816], [8.181, 0.868, 1.862], [8.151, 8.582, 6.852], [7.866, 8.5, 11.237], [10.984, 3.03, 9.925], [2.368, 5.576, 3.756], [2.225, 3.545, 4.863], [8.125, 5.979, 6.768], [4.26, 4.906, 2.169], [10.367, 10.223, 2.668], [2.291, 2.855, 0.12], [7.721, 3.354, 0.478], [2.26, 3.984, 7.599], [0.921, 11.077, 5.551], [7.547, 4.688, 2.573]], "N": [[10.326, 8.41, 10.362], [11.232, 4.498, 7.703], [1.471, 10.295, 3.142], [10.104, 0.647, 9.272], [11.188, 3.44, 5.136], [9.164, 5.154, 4.561], [11.488, 5.358, 2.942], [1.968, 7.51, 2.078], [0.993, 1.445, 3.735], [0.017, 6.231, 5.506], [10.081, 8.611, 5.192], [1.566, 7.441, 10.77], [8.414, 2.928, 9.521], [10.061, 10.192, 7.433], [1.968, 5.306, 1.032], [0.066, 0.527, 1.408], [8.06, 0.834, 7.569], [1.428, 8.535, 5.539], [9.582, 1.789, 0.131], [8.176, 10.055, 9.334], [9.366, 10.592, 0.317], [11.547, 3.46, 0.876], [2.851, 0.603, 1.544], [1.396, 4.712, 9.992], [1.319, 6.707, 7.92], [0.365, 9.4, 0.79], [8.82, 3.408, 6.748], [10.185, 7.258, 7.702]], "Si": [[5.415, 2.142, 2.094], [2.548, 6.872, 0.556], [5.172, 8.643, 10.4], [3.076, 1.257, 11.459], [3.857, 3.631, 2.799], [8.852, 9.293, 4.131], [1.09, 3.938, 8.491], [9.886, 7.052, 9.395], [3.853, 10.867, 7.727], [5.28, 5.331, 8.4], [8.467, 0.513, 0.336], [6.476, 0.759, 10.712], [10.871, 5.02, 4.501], [1.141, 2.592, 4.998], [8.133, 4.758, 5.935], [10.7, 4.854, 1.495], [6.8, 9.1, 8.781], [0.422, 8.753, 10.762], [5.577, 4.761, 10.64], [9.836, 2.139, 10.058], [4.49, 11.534, 2.035], [4.006, 1.605, 7.824], [6.009, 7.628, 2.147], [8.757, 0.084, 4.573], [1.716, 9.169, 1.853], [4.929, 9.471, 3.176], [5.076, 10.688, 11.509], [5.094, 2.513, 11.376], [0.003, 7.836, 4.845], [2.332, 7.521, 6.689], [10.791, 10.56, 1.297], [8.939, 9.37, 10.729], [7.043, 0.42, 6.19], [10.74, 2.005, 1.346], [7.927, 2.52, 7.927], [6.1, 4.15, 5.077], [1.798, 10.108, 4.866], [5.281, 2.07, 5.874], [5.976, 6.424, 4.281], [4.937, 6.787, 0.236], [2.216, 1.345, 9.257], [1.387, 4.069, 0.059], [11.406, 6.153, 7.214], [9.06, 11.217, 8.356], [1.53, 5.921, 2.604], [8.985, 1.811, 3.023], [9.605, 8.645, 6.844], [7.126, 3.214, 3.182], [1.901, 6.349, 9.491], [1.436, 0.371, 2.474], [5.854, 10.044, 6.886], [8.113, 6.033, 3.538], [8.379, 7.901, 2.283], [5.363, 8.497, 5.255], [7.802, 4.062, 10.741], [10.512, 3.263, 6.718]]}}, "structure_relaxed_by_dft": {"cubic_cell_side_angstrom": 11.557, "positions_angstrom": {"H": [[5.024, 2.021, 8.911], [4.942, 6.738, 8.132], [8.42, 6.794, 9.664], [6.599, 2.97, 7.76], [4.587, 4.446, 7.481], [6.571, 0.596, 9.178], [3.182, 10.507, 5.025], [3.346, 6.285, 9.432], [8.818, 5.071, 10.967], [2.447, 3.308, 2.575], [0.891, 9.747, 9.744], [10.967, 0.171, 9.513], [6.802, 5.304, 7.933], [10.762, 5.992, 0.59], [10.889, 1.953, 7.417], [3.589, 10.43, 9.085], [3.948, 8.17, 5.436], [3.662, 11.288, 10.813], [3.592, 8.845, 3.122], [10.661, 5.884, 9.835], [2.548, 10.72, 7.055], [3.966, 3.936, 4.297], [0.018, 1.196, 3.832], [2.894, 9.511, 0.977], [9.302, 4.546, 1.862], [1.094, 1.341, 6.156], [2.943, 6.431, 6.05], [10.805, 10.607, 6.933], [9.412, 7.827, 1.198], [1.191, 0.617, 8.668], [7.531, 8.932, 4.83], [7.134, 7.685, 8.368], [4.471, 1.401, 4.784], [3.817, 8.556, 9.641], [11.555, 7.841, 3.395], [3.244, 8.432, 7.463], [9.994, 11.553, 5.321], [1.35, 2.794, 7.33], [7.695, 0.412, 1.79], [8.107, 8.595, 6.859], [7.829, 8.477, 11.239], [11.012, 2.846, 10.031], [2.397, 5.615, 3.816], [2.48, 3.099, 5.165], [8.137, 6.014, 6.705], [4.277, 4.924, 2.19], [10.363, 10.184, 2.675], [2.263, 2.897, 0.146], [7.688, 3.375, 0.531], [2.527, 4.489, 7.911], [0.85, 11.067, 5.482], [7.474, 4.581, 2.531]], "N": [[10.309, 8.391, 10.37], [11.364, 4.546, 7.825], [1.489, 10.316, 3.1], [10.045, 0.572, 9.357], [11.379, 3.456, 5.286], [9.241, 5.112, 4.578], [11.53, 5.329, 3.002], [1.96, 7.52, 2.084], [0.988, 1.507, 3.66], [0.011, 6.255, 5.563], [10.029, 8.615, 5.185], [1.561, 7.468, 10.802], [8.396, 2.868, 9.584], [10.046, 10.171, 7.45], [1.951, 5.304, 1.078], [0.011, 0.539, 1.403], [8.078, 0.839, 7.561], [1.403, 8.556, 5.514], [9.434, 1.735, 0.257], [8.137, 9.999, 9.312], [9.326, 10.552, 0.323], [11.473, 3.469, 0.898], [2.827, 0.609, 1.485], [1.321, 4.787, 10.052], [1.286, 6.887, 7.979], [0.361, 9.43, 0.771], [8.946, 3.474, 6.853], [10.142, 7.244, 7.719]], "Si": [[5.404, 2.163, 2.076], [2.527, 6.861, 0.566], [5.108, 8.622, 10.371], [3.008, 1.268, 11.379], [3.854, 3.66, 2.851], [8.795, 9.28, 4.095], [1.318, 3.855, 8.511], [9.85, 7.03, 9.412], [3.849, 10.94, 7.727], [5.384, 5.338, 8.35], [8.322, 0.427, 0.445], [6.472, 0.729, 10.631], [10.971, 4.972, 4.576], [1.195, 2.393, 5.132], [8.203, 4.738, 5.964], [10.695, 4.879, 1.556], [6.753, 9.059, 8.758], [0.408, 8.765, 10.751], [5.54, 4.717, 10.598], [9.794, 2.043, 10.178], [4.471, 11.546, 1.978], [4.016, 1.673, 7.883], [6.012, 7.566, 2.136], [8.779, 0.152, 4.458], [1.712, 9.181, 1.824], [4.941, 9.454, 3.105], [5.002, 10.71, 11.427], [5.066, 2.481, 11.355], [11.518, 7.839, 4.857], [2.298, 7.588, 6.713], [10.754, 10.56, 1.295], [8.916, 9.35, 10.729], [7.086, 0.415, 6.157], [10.637, 2.013, 1.433], [7.991, 2.537, 7.943], [6.167, 4.079, 5.072], [1.768, 10.124, 4.825], [5.265, 2.032, 5.892], [6.044, 6.403, 4.305], [4.919, 6.748, 0.212], [2.024, 1.744, 9.175], [1.317, 4.102, 0.065], [11.434, 6.169, 7.287], [9.036, 11.188, 8.371], [1.55, 5.927, 2.65], [9.269, 2.138, 3.411], [9.567, 8.63, 6.852], [7.199, 3.128, 3.163], [1.876, 6.362, 9.511], [1.407, 0.401, 2.432], [5.827, 10.057, 6.865], [8.205, 5.996, 3.551], [8.387, 7.846, 2.267], [5.378, 8.503, 5.212], [7.782, 4.031, 10.77], [10.666, 3.296, 6.873]]}}, "run_times": ["melt and quenches on learned NEPs in LAMMPS, and an anneal on PET-MAD-S 1.6, 6 runs (135 to 139 atoms): 8,286 to 8,560 s each on 4 vCPUs (AMD EPYC).", "r²SCAN+rVV10 relaxation in VASP, 6 runs (135 to 139 atoms): 518 to 2,145 s each on 16 vCPUs (AMD EPYC, Intel Xeon).", "r²SCAN response to a field in VASP, 4 runs (135 to 139 atoms): 1,086 to 2,110 s each on 16 vCPUs (AMD EPYC).", "r²SCAN+rVV10 force constants in VASP, 4 runs (135 to 139 atoms): 619 to 937 s each on 16 vCPUs (AMD EPYC, Intel Xeon).", "r²SCAN+rVV10 elastic constants in VASP, 6 runs (135 to 139 atoms): 818 to 1,916 s each on 16 vCPUs (AMD EPYC, Intel Xeon).", "HSE06 levels in VASP, 4 runs (135 to 139 atoms): 133 to 153 s each on 16 vCPUs (AMD EPYC).", "r²SCAN optical spectrum in VASP, 4 runs (135 to 139 atoms): 412 to 726 s each on 16 vCPUs (AMD EPYC)."]}